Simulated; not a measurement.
{"formula": "Nb2O5", "space_group": "P1", "property": "spin–orbit splittings at the band edges", "method": {"name": "r²SCAN with spin–orbit coupling", "program": "dft", "known_error": "In our tests on 11 semiconductors with no atom heavier than tellurium, r²SCAN's split-off energies were typically 5% under the measured ones (in Carrier and Wei, arXiv:cond-mat/0403409), while its gaps are usually too narrow, and its spin splittings have had only one test against measurement (Sakano et al., arXiv:1205.3005)."}, "notes": ["The bands, and so the gap, were made self-consistent with spin–orbit coupling, with no atom moved.", "Coordinates of k are in the reciprocal axes of the conventional cell.", "The remaining notes are on the crystal's structure and ground state.", "The gap in r²SCAN is typically 20 to 30% too narrow, by our tests."], "values": {"r²SCAN_gap_without_the_coupling_eV": 2.15, "r²SCAN_gap_with_the_coupling_eV": 2.14, "valence_top_at": "zone-boundary point k = (0.5, 0, −0.5)", "conduction_bottom_at": "Γ", "valence_spin_splitting_meV": 0, "valence_spin_splitting_coefficient_α_eV_Å": "under 0.05", "conduction_spin_splitting_meV": 0, "conduction_spin_splitting_coefficient_α_eV_Å": "under 0.05"}, "measured": ["Measured on Nb2O5 (phase not stated): band gap 3.4 eV (n-type).", "Measured on Nb2O5 (amorphous): band gap 3.4 eV.", "Measured on Nb2O5 (U3O8 type): band gap 3.3 eV."], "structure": {"cell": {"a": 3.809, "b": 14.487, "c": 15.202, "alpha": 104.89, "beta": 97.24, "gamma": 97.51}, "sites": [["Nb", "1a", 0, 0, 0], ["Nb", "1a", 0.008, 0.8072, 0.262], ["Nb", "1a", 0.0754, 0.6235, 0.5349], ["Nb", "1a", 0.1689, 0.0757, 0.2613], ["Nb", "1a", 0.2097, 0.8895, 0.5351], ["Nb", "1a", 0.3432, 0.1587, 0.5313], ["Nb", "1a", 0.423, 0.1159, 0.7341], ["Nb", "1a", 0.5553, 0.3851, 0.7303], ["Nb", "1a", 0.6019, 0.1988, 0.0042], ["Nb", "1a", 0.688, 0.651, 0.7304], ["Nb", "1a", 0.7101, 0.4674, 0.0036], ["Nb", "1a", 0.768, 0.2745, 0.2655], ["Nb", "1a", 0.8255, 0.9214, 0.733], ["Nb", "1a", 0.8357, 0.7285, -0.0005], ["Nb", "1a", 0.928, 0.5461, 0.266], ["Nb", "1a", 0.9405, 0.3532, 0.5325], ["O", "1a", 0.0117, 0.481, 0.5476], ["O", "1a", 0.0267, 0.3696, 0.6881], ["O", "1a", 0.0755, 0.1592, 0.9925], ["O", "1a", 0.0913, 0.0523, 0.1314], ["O", "1a", 0.1092, 0.9524, 0.2643], ["O", "1a", 0.1387, 0.871, 0.4155], ["O", "1a", 0.1511, 0.7612, 0.5462], ["O", "1a", 0.1703, 0.6519, 0.6942], ["O", "1a", 0.2131, 0.4517, 0.9858], ["O", "1a", 0.2555, 0.2392, 0.2746], ["O", "1a", 0.2619, 0.1178, 0.4089], ["O", "1a", 0.3082, 0.0476, 0.5731], ["O", "1a", 0.3274, 0.9517, 0.7067], ["O", "1a", 0.3563, 0.7397, 0.9881], ["O", "1a", 0.4061, 0.5345, 0.2771], ["O", "1a", 0.4386, 0.3228, 0.5587], ["O", "1a", 0.4579, 0.227, 0.6925], ["O", "1a", 0.5049, 0.1567, 0.8565], ["O", "1a", 0.5127, 0.0353, 0.9908], ["O", "1a", 0.5456, 0.8228, 0.2799], ["O", "1a", 0.5936, 0.6226, 0.571], ["O", "1a", 0.614, 0.5133, 0.7192], ["O", "1a", 0.6228, 0.4037, 0.85], ["O", "1a", 0.6622, 0.3221, 1.0011], ["O", "1a", 0.677, 0.2222, 0.134], ["O", "1a", 0.6936, 0.1153, 0.273], ["O", "1a", 0.7388, 0.905, 0.5773], ["O", "1a", 0.7534, 0.7935, 0.7177], ["O", "1a", 0.7692, 0.695, 0.8523], ["O", "1a", 0.7851, 0.5934, 0.9846], ["O", "1a", 0.8139, 0.5069, 0.1333], ["O", "1a", 0.8325, 0.3995, 0.2702], ["O", "1a", 0.8555, 0.3051, 0.4093], ["O", "1a", 0.869, 0.1975, 0.5442], ["O", "1a", 0.8972, 0.0771, 0.7213], ["O", "1a", 0.9118, 0.9694, 0.8561], ["O", "1a", 0.9329, 0.8749, 0.9952], ["O", "1a", 0.9397, 0.7677, 0.1322], ["O", "1a", 0.9814, 0.6812, 0.2809], ["O", "1a", 0.9927, 0.5796, 0.4129]], "relaxed_in": "r²SCAN", "starting_structure": "a calculated one from the Materials Project"}, "ground_state": {"method": "r²SCAN", "program": "dft", "energy_above_hull_meV_per_atom": 0, "magnetic_order": "none"}, "notes_on_the_results": {"notes": ["Without the coupling, neither edge is a threefold level that lies clear of the other bands, so no split-off energy is given.", "Spins at the valence edge: the band's two branches lie within 1 meV of each other. Near the zone-boundary point k = (0.5, 0, −0.5) they have no splitting that is linear in k, or one with a coefficient under 0.05 eV Å.", "Spins at the conduction edge: the band's two branches lie within 1 meV of each other. Near Γ they have no splitting that is linear in k, or one with a coefficient under 0.05 eV Å."]}, "run_times": {"this_property": ["r²SCAN+SOC single point with band energies (56 atoms, 16 k-points, with a search for the band edges over many further k-points): 6.6 min on 16 vCPUs (AMD EPYC)."]}}